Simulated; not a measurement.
{"formula": "Ca2Pt2Sn", "space_group": "Immm", "property": "relaxed structure and formation energy", "method": {"name": "r²SCAN", "program": "our DFT code", "known_error": "On alloys and other crystals with few anions or none in our tests, it missed measured formation enthalpies by 0.05 eV per atom and volumes by 1.5% on average. Its competing phases and elements may have used any of our builds. Put on one zero, their energies agreed within 0.13 meV per atom in nine of ten, but about one magnetic run in fifty ended in another state."}, "notes": ["A learned potential took the relaxation's first steps, and DFT finished it. No distortion of lower symmetry was looked for, except any that an order of spins or orbitals brings, so the crystal may be unstable against one.", "The values with spin–orbit coupling rest on a further run, with no atom moved. All the others leave it out. In our tests on six compounds, our DFT code and VASP differed by 0.01 eV per atom on average in the coupling's effect on the formation energy.", "The hull is built from a list of measured and predicted phases of these elements, in the same method. Most of those were relaxed by a learned potential and then loosely by DFT, which in a few left the potential's cell as it was.", "In our tests the cohesive energies of 22 transition metals missed by 0.4 eV per atom on average, and a compound carries its elements' errors in proportion.", "The states at the Fermi level are averaged over about 0.1 eV.", "The formation energy is relative to fcc Ca, fcc Pt and grey Sn.", "r²SCAN puts grey tin, the reference for Sn, about 0.1 eV per atom too far below white tin, the metal (against the real difference in Mehl et al., arXiv:2010.07168). So a metal's formation energy can be about 0.1 eV too high for each Sn atom, as our fit to measured intermetallics also finds, with a wide scatter. That changes its energy above the hull only where elemental Sn is a competing phase."], "structure": {"cell": {"a": 4.445, "b": 5.743, "c": 8.848}, "sites": [["Ca", "4i", 0, 0, 0.301], ["Pt", "4g", 0, 0.2665, 0], ["Sn", "2b", 0, 0.5, 0.5]], "relaxed_in": "r²SCAN", "before_relaxation": {"source": "a calculated one from the Alexandria database", "space_group": "Immm", "cell": {"a": 4.47, "b": 5.785, "c": 8.904}, "sites": [["Ca", "4i", 0, 0, 0.2998], ["Pt", "4g", 0, 0.2691, 0], ["Sn", "2b", 0, 0.5, 0.5]]}}, "values": {"formation_energy_eV_per_atom": -0.997, "energy_above_hull_meV_per_atom": 29, "cohesive_energy_eV_per_atom": 4.75, "band_gap_eV": 0.0, "states_at_fermi_level_per_eV_per_atom": 0.47, "unenhanced_sommerfeld_coefficient_mJ_per_K2_per_mol_of_atoms": 1.12, "density_g_per_cm3": 8.66, "volume_Å3_per_atom": 22.59, "magnetic_order": "none", "formation_energy_with_spin_orbit_eV_per_atom": -0.966, "band_gap_with_spin_orbit_eV": 0.0, "states_at_fermi_level_with_spin_orbit_per_eV_per_atom": 0.47, "dimensions_of_bonding": 3, "is_polar": false, "nearest_neighbours_Å": {"Pt–Pt": 2.68, "Pt–Sn": 2.7, "Ca–Pt": 3.07}, "neighbours": {"Ca": "6 Pt (2 at 3.07 and 4 at 3.14 Å), 4 Sn (2 at 3.37 and 2 at 3.47 Å) and 5 Ca (1 at 3.52 and 4 at 3.74 Å)", "Pt": "2 Pt at 2.68 and 3.06 Å, 2 Sn at 2.70 Å and 6 Ca (2 at 3.07 and 4 at 3.14 Å)", "Sn": "4 Pt at 2.70 Å and 8 Ca (4 at 3.37 and 4 at 3.47 Å) [distorted icosahedron]"}, "lowest_mixture_of_other_formulas": [{"formula": "Ca3Pt2Sn2", "space_group": "Pbcm", "share_of_atoms": 0.467, "formation_energy_eV_per_atom": -0.972, "structure_is_from": "Alexandria"}, {"formula": "Ca2Pt3", "space_group": "Immm", "share_of_atoms": 0.333, "formation_energy_eV_per_atom": -1.006, "structure_is_from": "Alexandria"}, {"formula": "CaPtSn", "space_group": "Pnma", "share_of_atoms": 0.2, "formation_energy_eV_per_atom": -1.0, "structure_is_from": "the Materials Project"}], "energy_above_that_mixture_meV_per_atom": -8}, "notes_on_the_results": {"notes": ["The crystal lies 29 meV per atom above another structure of this formula, one built by analogy with a form of Ca₂Pt₂Ge, in space group C2/c. That structure has a formation energy of −1.026 eV per atom and 22.6 Å³ per atom, and is listed with 10 atoms in its primitive cell. On its own mesh of k-points, that structure's gap is zero in r²SCAN.", "No lower state came from starting with parallel spins."]}, "run_times": {"relaxation_and_ground_state": ["The learned potential PET-MAD, first guess at the structure, which DFT may not use (5 atoms): 17 s on 4 vCPUs (AMD EPYC).", "Our DFT code, r²SCAN single point, 5 runs (5 atoms): from 10 s (75 k-points, spin-polarised) to 22 s (756 k-points) on 4 vCPUs (Intel Xeon), summing to 66 s.", "Our DFT code, r²SCAN relaxation (5 atoms, 432 k-points, 5 steps): 19 s on 4 vCPUs (Intel Xeon).", "Our DFT code, r²SCAN single point with band energies (5 atoms, 576 k-points, bands at 322 k-points): 11 s on 16 vCPUs (Intel Xeon).", "Our DFT code, r²SCAN single point with density of states (5 atoms, 256 k-points, 2,048-point k-mesh for the density of states): 16 s on 4 vCPUs (Intel Xeon).", "Our DFT code, r²SCAN+SOC single point with density of states (5 atoms, 256 k-points, 2,048-point k-mesh for the density of states): 39 s on 16 vCPUs (Intel Xeon).", "Together these used 21 vCPU-minutes."]}}